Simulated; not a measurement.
{"formula": "K2Np2TiS6", "space_group": "C2/m", "property": "magnetic ground state among collinear orders", "method": {"name": "r²SCAN+rVV10", "program": "dft", "known_error": "On compounds of Ce, Yb and the actinides in our tests, it told rightly whether a magnet has a net moment or is an antiferromagnet in 29 of 41, and gave moments to 30 of 43 that have no magnetic order."}, "notes": ["The moments are spins alone, and a site's is that within a sphere whose radius is about 0.4 of its atom's shortest bond.", "A label such as S1 counts that element's sites, in the structure's order.", "The values with spin–orbit coupling rest on a further run, with no atom moved and the spins started along c. All the others leave it out. A small change in an actinide's spin doesn't show that the coupling matters little.", "The polarisation is averaged over about 0.1 eV.", "A partly filled 5f shell has several states in r²SCAN, and a calculation can end in one that is up to 0.1 eV per atom above the lowest, with another gap and another ranking of the magnetic orders.", "The moments on neptunium are the spins alone, without the orbital moment, which opposes the spin and is usually as large or larger. The real moments on neptunium, and their order, may be quite different, or they may vanish.", "r²SCAN+rVV10 can give a metal moments that are too large, or that the real one lacks, and can choose the wrong order."], "caution": "Some of these results are doubtful; see the notes after them.", "values": {"magnetic_order": "ferromagnetic", "kind_of_order_is_decided_in_this_method": false, "net_moment_μB_per_formula_unit": 8.0, "magnetisation_T": 0.32, "site_moments_μB": {"Np": 3.44, "Ti": 0.47, "S1": -0.05, "S2": -0.05}, "spin_polarisation_at_fermi_level_percent": 100, "whole_band_gap_of_the_insulating_spin_eV": 2.46, "with_spin_orbit": {"sizes_of_spin_moments_μB": {"Np": 3.21, "Ti": 0.67}, "net_spin_moment_μB_per_formula_unit": 7.73}, "without_it_on_the_same_k_points": {"sizes_of_spin_moments_μB": {"Np": 3.44, "Ti": 0.48}, "net_spin_moment_μB_per_formula_unit": 8.0}, "list_of_orders": [{"order": "spins opposed in none of the Np–Np pairs at 3.86 Å, none of the Np–Ti pairs at 3.88 Å, none of the Np–Np pairs at 3.92 Å and all of the Np–Ti pairs at 7.70 Å", "energy_meV_per_magnetic_atom": -0.1}, {"order": "parallel spins", "energy_meV_per_magnetic_atom": 0}, {"order": "spins opposed in none of the Np–Np pairs at 3.86 Å and all at 3.92 Å (0.1 μB on Ti)", "energy_meV_per_magnetic_atom": 24}, {"order": "spins opposed in all of the Np–Np pairs at 3.86 Å, none of the Np–Ti pairs at 3.88 Å, half of the Np–Np pairs at 3.92 Å and half of the Np–Ti pairs at 7.70 Å (0.2 μB on Ti)", "energy_meV_per_magnetic_atom": 25}]}, "structure": {"cell": {"a": 6.811, "b": 11.612, "c": 7.723, "beta": 107.42}, "sites": [["K", "4g", 0, 0.172, 0], ["Np", "4h", 0, 0.3338, 0.5], ["Ti", "2c", 0, 0, 0.5], ["S", "4i", 0.2347, 0, 0.3061], ["S", "8j", 0.2204, 0.1533, 0.6955]], "relaxed_in": "r²SCAN+rVV10", "starting_structure": "a calculated one from the Alexandria database"}, "ground_state": {"method": "r²SCAN+rVV10", "program": "dft", "energy_above_hull_meV_per_atom": 53}, "notes_on_the_results": {"notes": ["By their coarse meshes of k-points, the list's energies can be several meV off.", "The magnetic order is undecided, since the lowest states are too close to rank with confidence. One of them has opposed spins and no net moment, and the values are for another.", "This is the lowest state found from 12 collinear starts. The list's distances and energies, per Np or Ti atom, are from rougher runs with fewer k-points, on the structure relaxed from parallel spins. With the full k-points, and relaxed only where that promised a gain, the best other state lies 0.1 meV per Np or Ti atom higher. The list leaves out further states, from +49 up.", "It is a half-metal, with its gap in the minority spin. r²SCAN puts the filled 5f levels of neptunium too high and the empty ones too low, which can close a gap, and then makes its magnetic order and spin polarisation unreliable.", "The ground state's bands, in r²SCAN+rVV10, touch or overlap only slightly, and that functional can close a real gap.", "Spin–orbit coupling takes the ground state's density of states at the Fermi level from 0.10 to 0.36 per eV per atom."]}}